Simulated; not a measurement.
{"formula": "AgPd2AuF8", "space_group": "P-1", "property": "electric field gradients and quadrupole couplings", "method": {"name": "r²SCAN+rVV10", "program": "dft", "known_error": "These runs use the DFT code's usual PAW data, as the ground state did."}, "notes": ["The gradients are for atoms at rest. Vzz is the tensor's principal value of largest size. A coupling is the size of eQVzz/h, for the isotope's tabulated quadrupole moment Q (Stone, IAEA, INDC(NDS)-0833, 2021). A site's number counts its element's sites in the structure's order.", "Spin–orbit coupling is left out, which can move the gradients at and beside Au. In our tests it moved some heavy elements' by next to nothing, and Bi's in Bi₂Se₃ by over half.", "The gradients are those of the magnetic state, whose order, uneven filling of the orbitals or slight distortion can give a site a gradient or an asymmetry that the structure's symmetry forbids. Where it makes a site's atoms differ, the largest is given. An NQR line leaves out the hyperfine field of that order, which would split it.", "The remaining notes are on the crystal's structure and ground state.", "Without a U, the gap in r²SCAN+rVV10 of a compound with moments on an open d shell can be several times too narrow.", "With spin–orbit coupling a gap in r²SCAN+rVV10 is usually too narrow, so it needn't be nearer the real one than the gap without.", "r²SCAN+rVV10 can choose the wrong magnetic order, or give one to a crystal that really has none."], "structure": {"cell": {"a": 4.093, "b": 4.944, "c": 8.215, "alpha": 87.7, "beta": 86.74, "gamma": 87.42}, "sites": [["Ag", "1a", 0, 0, 0], ["Pd", "2i", 0.4899, 0.5046, 0.2475], ["Au", "1b", 0, 0, 0.5], ["F", "2i", 0.1062, 0.7548, 0.2968], ["F", "2i", 0.1252, 0.7338, 0.8032], ["F", "2i", 0.3895, 0.2615, 0.4411], ["F", "2i", 0.4124, 0.2512, 0.9407]], "relaxed_in": "r²SCAN+rVV10", "starting_structure": "a calculated one from the Alexandria database"}, "values": {"sites": {"Ag": {"Vzz_1e21_V_per_m2": -7.49, "asymmetry": 0.11}, "Pd": {"Vzz_1e21_V_per_m2": null}, "Au": {"Vzz_1e21_V_per_m2": -12.7, "asymmetry": 0.18, "Vzz_axis": "at 90° to its shortest bond (to F)", "isotope": "197Au", "quadrupole_coupling_size_MHz": 168, "highest_NQR_line_MHz": 84.6}, "F1": {"Vzz_1e21_V_per_m2": 15.4, "asymmetry": 0.64}, "F2": {"Vzz_1e21_V_per_m2": 15.5, "asymmetry": 0.49}, "F3": {"Vzz_1e21_V_per_m2": 15.9, "asymmetry": 0.57}, "F4": {"Vzz_1e21_V_per_m2": 15.1, "asymmetry": 0.53}}}, "ground_state": {"method": "r²SCAN+rVV10", "program": "dft", "energy_above_hull_meV_per_atom": 106, "magnetic_order": "antiferromagnetic"}, "notes_on_the_results": {"notes": ["In 10²¹ V/m², Vzz comes out as −27.1 (asymmetry 0.13) at Pd. That isn't given as a value, since it's what is left of large parts that cancel, on which our codes have disagreed.", "By Löwdin's projections in the DFT code, Au's d orbitals hold 9.25 electrons, and dxy + dx²−y² − (dxz + dyz)/2 − dz² is −0.55, with z along the axis of Vzz. These counts move charge from anions to cations, so they compare only between sites with like neighbours, and to about 0.03 electron. A positive imbalance makes Vzz more positive, but uneven p orbitals, which aren't counted, often outweigh it.", "The gradient at Au is less sure than the known error says. Those of linear gold(I) were 11 to 38% too small, and those of square-planar gold(III) up to 1.9 mm/s off, most of all where the measured one is near zero."]}, "run_times": {"this_property": ["r²SCAN+rVV10 single point with electric field gradients (24 atoms, 288 k-points, spin-polarised): 84 s on 16 vCPUs (Intel Xeon).", "r²SCAN+rVV10 single point (24 atoms, 288 k-points, spin-polarised): 3.7 min on 16 vCPUs (AMD EPYC).", "Together these used 82 vCPU-minutes."]}}